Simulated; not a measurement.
{"formula": "Cs3ReO5", "space_group": "Cmcm", "property": "Seebeck coefficient against doping and temperature", "of": {"carriers": "electrons"}, "method": {"name": "Boltzmann equation at a constant relaxation time, on HSE06's bands with spin–orbit coupling, as our own script fitted them to its levels and r²SCAN's", "program": "The DFT code and BoltzTraP2 26.3.1", "known_error": "In our only tests with gaps over 1 eV in r²SCAN, on three oxides and TiCoSb, whose gaps reach 2.2 eV, it fell short of all 14 measured coefficients, typically by a third. Our checks add no k-points between the lines that a note describes, so a value can occasionally be off by several times what they show, above all where many bands cross near an edge, as in a supercell."}, "notes": ["Each mass is that of one parabolic band with as many electrons and the same conductivity or Seebeck coefficient.", "The values without an axis are for grains of all orientations side by side.", "While one sign of carrier conducts, the coefficient depends on how the relaxation time changes with energy, and not on its length. The second set of values has scattering in proportion to the density of states, which in doped crystals missed measurements by more, nearly always falling short, and sometimes had the wrong sign.", "The highest power factor is sought among the dopings of 10¹⁷ to 10²¹ per cm³ that give the coefficient the carriers' own sign, and leave the Fermi level within 0.5 eV of the gap.", "Doping only moves the Fermi level in the static crystal's bands, which is crude at 10²¹ per cm³. Phonon drag and polarons are left out, and whether the crystal can be so doped or so heated isn't calculated.", "The remaining notes are on the crystal's structure and ground state.", "The gap in r²SCAN is typically 20 to 30% too narrow, by our tests."], "values": {"net_doping_per_cm3": [1e+18, 1e+19, 1e+20, 1e+21], "seebeck_coefficient_microvolt_per_K": {"300 K": [-620, -423, -234, -74], "600 K": [-706, -508, -311, -120], "900 K": [-744, -545, -347, -149]}, "seebeck_coefficient_with_scattering_by_density_of_states_microvolt_per_K": {"300 K": [-535, -338, -152, -13], "600 K": [-639, -441, -245, -63], "900 K": [-692, -494, -296, -102]}, "seebeck_coefficient_by_axis_microvolt_per_K": {"a": {"300 K": [-600, -402, -211, -29], "600 K": [-671, -473, -275, -75], "900 K": [-708, -510, -311, -109]}, "b": {"300 K": [-622, -425, -237, -73], "600 K": [-706, -507, -310, -117], "900 K": [-743, -545, -346, -148]}, "c": {"300 K": [-632, -435, -248, -95], "600 K": [-724, -526, -329, -138], "900 K": [-758, -559, -361, -162]}}, "conductivity_over_relaxation_time_1e18_per_ohm_m_s": {"300 K": [0.011, 0.11, 1.0, 6.9], "600 K": [0.0062, 0.062, 0.6, 4.5], "900 K": [0.0039, 0.039, 0.39, 3.1]}, "conductivity_over_relaxation_time_by_axis_1e18_per_ohm_m_s": {"a": {"300 K": [0.0087, 0.087, 0.8, 4.1], "600 K": [0.004, 0.04, 0.38, 2.3], "900 K": [0.0022, 0.021, 0.21, 1.5]}, "b": {"300 K": [0.011, 0.11, 1.1, 7.5], "600 K": [0.0065, 0.065, 0.63, 4.7], "900 K": [0.0041, 0.041, 0.4, 3.2]}, "c": {"300 K": [0.012, 0.12, 1.2, 9.3], "600 K": [0.0082, 0.082, 0.8, 6.5], "900 K": [0.0056, 0.056, 0.55, 4.7]}}, "fermi_level_above_the_conduction_band_bottom_eV": {"300 K": [-0.12, -0.06, 0.01, 0.1], "600 K": [-0.31, -0.2, -0.07, 0.06], "900 K": [-0.54, -0.36, -0.18, 0.02]}, "conductivity_mass_in_electron_masses": {"300 K": [2.6, 2.6, 2.8, 4.1], "600 K": [4.5, 4.5, 4.7, 6.2], "900 K": [7.1, 7.2, 7.3, 9.0]}, "seebeck_mass_in_electron_masses": {"300 K": [2.7, 2.7, 2.8, 2.6], "600 K": [2.6, 2.6, 2.6, 2.3], "900 K": [2.3, 2.3, 2.3, 2.0]}, "highest_power_factor_over_relaxation_time_1e10_W_per_m_K2_s": {"300 K": 6.6, "600 K": 8.3, "900 K": 7.7}, "doping_at_that_power_factor_per_cm3": {"300 K": 3e+20, "600 K": 4e+20, "900 K": 6e+20}, "seebeck_coefficient_at_that_power_factor_microvolt_per_K": {"300 K": -159, "600 K": -192, "900 K": -199}, "gap_of_these_bands_eV": 4.07}, "structure": {"cell": {"a": 9.739, "b": 8.764, "c": 9.137}, "sites": [["Cs", "4c", 0, 0.1986, 0.25], ["Cs", "8e", 0.2684, 0, 0], ["Re", "4c", 0, 0.7442, 0.25], ["O", "4c", 0, 0.5395, 0.25], ["O", "8f", 0, 0.1587, 0.5772], ["O", "8g", 0.1901, 0.7498, 0.25]], "relaxed_in": "r²SCAN", "starting_structure": "a calculated one from the Materials Cloud three-dimensional crystals database, as copied in the data set Massive Atomic Diversity"}, "ground_state": {"method": "r²SCAN", "program": "dft", "energy_above_hull_meV_per_atom": 0, "magnetic_order": "none"}, "notes_on_the_results": {"notes": ["The bands are r²SCAN's, corrected by a fit to HSE06's own levels at 37 k-points. Near the edges the fit misses a point that is left out of it by about 4 meV, on average.", "The bands have a gap of 4.07 eV, against a gap of 3.03 eV in r²SCAN with spin–orbit coupling.", "Within 0.3 eV of their bottom, the conduction bands have minima at Γ (one valley), at the zone-boundary point k = (1, 0, 0) (one valley, 0.04 eV higher) and at the zone-boundary point k = (0, 0, 0.5) (one valley, 0.21 eV higher). Here k is in the reciprocal axes of the conventional cell. Valleys with a barrier of under 15 meV between them count as one. Where two bands cross, the interpolation can make the crossing look like a valley.", "The sums count the calculated bands' states within 1.2 eV of the band edges, with BoltzTraP2's limit on the Fermi function's argument (fd._FD_XMAX) set to 60. For the second set, our script finds the mean squared velocity at each energy in bins of 0.005 meV, on up to eight randomly shifted k-meshes.", "BoltzTraP2 interpolated the bands from 133 k-points that symmetry leaves distinct, and misses further points near the edges by about 1 meV. The crystal's lattice planes lie up to 9.1 Å apart, so each k-point near a band edge was put on a line of 12 across the zone, at right angles to those planes. As a check, the sums were repeated with lines of half as many, and with a Fourier series that is smoother from one line to the next, each time with other random shifts. That changes the given tables of Seebeck coefficients and conductivities by 3% or less, with a coefficient's size taken as at least 86 μV/K and at most 500."]}, "run_times": {"this_property": ["r²SCAN+SOC single point with band energies, 4 runs (18 atoms, 32 k-points): from 15 s (bands at 7 k-points) to 35 s (bands at 40 k-points) on 16 vCPUs (AMD EPYC), summing to 94 s.", "Gaussian-process model of a hybrid's correction to the bands, 3 runs: 1 to 2 s each on 4 vCPUs (AMD EPYC), summing to 4 s.", "HSE06+SOC single point with band energies, 3 runs (18 atoms, 16 k-points, light settings): from 72 s (bands at 9 k-points) to 90 s (bands at 12 k-points) on 32 vCPUs (AMD EPYC), summing to 4.0 min.", "r²SCAN+SOC single point with band energies, 2 runs (18 atoms, 32 k-points): 66 s (bands at 53 k-points) and 3.8 min (bands at 52 k-points) on 16 vCPUs (Intel Xeon).", "BoltzTraP2, band interpolation and Boltzmann transport, 3 runs (18 atoms, 14 bands): from 16 s (74 irreducible k-points) to 18 s (133 irreducible k-points) on 4 vCPUs (AMD EPYC), summing to 50 s.", "BoltzTraP2, band interpolation and search for valleys (18 atoms, 14 bands, 34 irreducible k-points): 3 s on 4 vCPUs (AMD EPYC).", "Together these used 3.9 vCPU-hours."]}}